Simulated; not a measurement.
{"formula": "FeB4", "space_group": "Pnnm", "property": "phonon spectrum", "method": {"name": "harmonic phonons by finite displacements in r²SCAN", "program": "The DFT code for the forces and phonopy 4.13 for the interpolation, with our own scripts for the force constants and sums", "known_error": "In our tests on crystals that r²SCAN makes magnetic metals, the highest optical frequency at Γ, without any longitudinal shift, was typically 4% from the measured one and at worst 19% (12 crystals), but it gave a stable ferromagnet (hcp Co) a large imaginary mode in two programs."}, "notes": ["The force constants are from frozen waves at 10 distinct wavevectors, on a superlattice that is at least 10 Å across.", "The electrons are smeared by 0.15 eV, which weakens any anomaly that comes from the Fermi surface.", "The sums over the modes are given whether or not the crystal survives to each temperature, and leave out anharmonicity, thermal expansion, the electrons' part and the spins' part.", "The k-points can move a metal's low modes far: in our tests a denser mesh raised one by half in one metal, and made a large imaginary one real in another.", "The spectrum is that of this magnetic state, and weak moments that the real metal lacks could hide an instability.", "An instability that the Fermi surface causes between the calculated wavevectors could be missed, as could a weak one to a uniform strain.", "The Debye temperature is that of a Debye spectrum with the same mean frequency, and can lie far from the usual one, which rests on the sound waves.", "The dispersion's lines are in the reciprocal axes of the conventional cell, and run from Γ up to the wave that doubles the primitive cell. A point with * is interpolated, which is least sure for the lowest branches, and can make a real mode imaginary.", "Wavevectors q are in the reciprocal axes of the conventional cell.", "The remaining notes are on the crystal's structure and ground state.", "The measured crystal that matches it was made under high pressure, and may be only metastable at normal pressure.", "r²SCAN puts the magnetic metals Cr, Fe and Co too low in energy beside many of their compounds, so one that has been made can seem unstable, most of all where that element is among its competing phases."], "caution": "The crystal's structure or ground state is in some doubt; see the notes after the results.", "values": {"has_imaginary_modes": false, "highest_frequency_cm-1": 949, "optical_frequencies_at_gamma_cm-1": [253, 261, 354, 357, 373, 374, 421, 426, 434, 445, 519, 542, 551, 557, 634, 649, 652, 683, 687, 699, 716, 722, 724, 898, 903, 943, 949], "frequencies_at_zone_boundary_cm-1": {"q = (1/2, 0, 0)": [181, 181, 190, 190, 249, 249, 357, 357, 380, 380, 449, 449, 501, 501, 535, 535, 586, 586, 629, 629, 652, 652, 707, 707, 730, 730, 903, 903, 935, 935], "q = (0, 1/2, 0)": [189, 189, 190, 190, 258, 258, 316, 316, 399, 399, 434, 434, 524, 524, 532, 532, 617, 617, 634, 634, 673, 673, 698, 698, 710, 710, 900, 900, 921, 921], "q = (1/2, 0, 1/2)": [194, 194, 261, 261, 321, 321, 389, 389, 430, 430, 514, 514, 578, 578, 609, 609, 618, 618, 624, 624, 658, 658, 695, 695, 712, 712, 902, 902, 934, 934], "q = (1/2, 1/2, 0)": [200, 200, 206, 206, 291, 291, 389, 389, 407, 407, 420, 420, 445, 445, 542, 542, 602, 602, 646, 646, 658, 658, 678, 678, 708, 708, 893, 893, 921, 921], "q = (0, 0, 1/2)": [225, 225, 264, 264, 287, 287, 402, 402, 428, 428, 513, 513, 541, 541, 603, 603, 613, 613, 660, 660, 670, 670, 685, 685, 705, 705, 899, 899, 941, 941], "q = (0, 1/2, 1/2)": [240, 240, 264, 264, 293, 293, 382, 382, 428, 428, 468, 468, 569, 569, 607, 607, 618, 618, 635, 635, 672, 672, 715, 715, 724, 724, 902, 902, 928, 928], "q = (1/2, 1/2, 1/2)": [242, 242, 292, 292, 305, 305, 410, 410, 418, 418, 472, 472, 546, 546, 583, 583, 617, 617, 640, 640, 662, 662, 717, 717, 757, 757, 896, 896, 899, 899]}, "dispersion_cm-1": {"(ζ, 0, 0)": {"ζ = 0": [0, 0, 0, 253, 261, 354, 357, 373, 374, 421, 426, 434, 445, 519, 542, 551, 557, 634, 649, 652, 683, 687, 699, 716, 722, 724, 898, 903, 943, 949], "ζ = 1/4*": [103, 124, 149, 232, 252, 286, 335, 371, 402, 406, 439, 452, 452, 519, 526, 551, 566, 611, 636, 653, 664, 668, 707, 709, 727, 727, 901, 902, 940, 941], "ζ = 1/2": [181, 181, 190, 190, 249, 249, 357, 357, 380, 380, 449, 449, 501, 501, 535, 535, 586, 586, 629, 629, 652, 652, 707, 707, 730, 730, 903, 903, 935, 935]}, "(0, ζ, 0)": {"ζ = 0": [0, 0, 0, 253, 261, 354, 357, 373, 374, 421, 426, 434, 445, 519, 542, 551, 557, 634, 649, 652, 683, 687, 699, 716, 722, 724, 898, 903, 943, 949], "ζ = 1/4*": [102, 108, 192, 233, 237, 302, 325, 350, 378, 425, 430, 440, 468, 534, 543, 553, 555, 616, 657, 663, 680, 684, 699, 701, 706, 721, 896, 902, 932, 937], "ζ = 1/2": [189, 189, 190, 190, 258, 258, 316, 316, 399, 399, 434, 434, 524, 524, 532, 532, 617, 617, 634, 634, 673, 673, 698, 698, 710, 710, 900, 900, 921, 921]}, "(0, 0, ζ)": {"ζ = 0": [0, 0, 0, 253, 261, 354, 357, 373, 374, 421, 426, 434, 445, 519, 542, 551, 557, 634, 649, 652, 683, 687, 699, 716, 722, 724, 898, 903, 943, 949], "ζ = 1/4*": [167, 182, 223, 271, 277, 278, 328, 368, 418, 457, 498, 508, 512, 525, 534, 542, 565, 631, 650, 671, 680, 688, 693, 698, 701, 721, 899, 902, 937, 945], "ζ = 1/2": [225, 225, 264, 264, 287, 287, 402, 402, 428, 428, 513, 513, 541, 541, 603, 603, 613, 613, 660, 660, 670, 670, 685, 685, 705, 705, 899, 899, 941, 941]}}, "density_of_states": {"bin_width_cm-1": 50, "percent_of_modes": [0, 0, 1, 2, 7, 8, 3, 6, 6, 7, 8, 7, 10, 12, 9, 0, 0, 4, 9]}, "mean_frequency_cm-1": 549, "mean_frequency_by_element_cm-1": {"Fe": 277, "B": 616}, "debye_temperature_of_the_mean_frequency_K": 1053, "widest_gap_cm-1": 136, "branch_groups": [{"branches": 26, "range_cm-1": [0, 757], "kinetic_energy_percent": {"B": 77, "Fe": 23}}, {"branches": 4, "range_cm-1": [893, 949], "kinetic_energy_percent": {"B": 99}}], "zero_point_energy_meV_per_atom": 102.0, "vibrational_free_energy_meV_per_atom": {"50 K": 102, "100 K": 102, "200 K": 99, "298 K": 92, "600 K": 41, "1000 K": -78}, "vibrational_entropy_J_per_K_mol_atoms": {"50 K": 0.1, "100 K": 1.0, "200 K": 4.8, "298 K": 9.6, "600 K": 22.4, "1000 K": 33.9}, "isochoric_heat_capacity_J_per_K_mol_atoms": {"50 K": 0.4, "100 K": 2.7, "200 K": 9.3, "298 K": 14.5, "600 K": 21.3, "1000 K": 23.5}, "isochoric_specific_heat_at_298_K_J_per_g_K": 0.733, "mean_on_site_force_constant_N_per_m": {"Fe": 289, "B": 263}, "rms_displacement_along_one_axis_at_298_K_Å": {"Fe": 0.05, "B": 0.062}, "rms_displacement_along_one_axis_at_0_K_Å": {"Fe": 0.035, "B": 0.053}, "rms_displacement_by_axis_at_298_K_Å": {"Fe": {"a": 0.055, "b": 0.044, "c": 0.052}, "B": {"a": 0.066, "b": 0.056, "c": 0.062}}}, "structure": {"cell": {"a": 4.515, "b": 5.251, "c": 2.997}, "sites": [["Fe", "2a", 0, 0, 0], ["B", "4g", 0.1618, 0.3731, 0], ["B", "4g", 0.2478, 0.6874, 0]], "relaxed_in": "r²SCAN", "starting_structure": "a measured one from the Crystallography Open Database"}, "ground_state": {"method": "r²SCAN", "program": "dft", "energy_above_hull_meV_per_atom": 14, "magnetic_order": "ferromagnetic", "kind_of_order_is_decided_in_this_method": false}, "notes_on_the_results": {"notes": ["The zone's boundary is listed only where a wave doubles the cell. The softest mode there has 81% of its kinetic energy on Fe and 19% on B, and moves the atoms mostly along c. Fe moves furthest.", "The forces are those of its calculated ferromagnetic order at 0 K.", "The remaining notes are on the crystal's structure and ground state.", "The magnetic order is undecided, since the lowest states are too close to rank with confidence. DFT often gives a metal weak moments that the real one lacks, so this one's may not be real."]}, "run_times": {"this_property": ["r²SCAN single point, 63 runs (spin-polarised): from 13 s (10 atoms, 960 k-points) to 6.9 min (40 atoms, 240 k-points) on 16 vCPUs, summing to 3.1 h.", "phonopy, phonon spectrum and thermal properties from given force constants (10 atoms): 2 s on 4 vCPUs (AMD EPYC).", "phonopy, phonon density of states from given force constants (10 atoms): 2 s on 4 vCPUs (AMD EPYC).", "phonopy, phonon dispersion from given force constants (10 atoms): 2 s on 4 vCPUs (AMD EPYC).", "Together these used 50 vCPU-hours."]}}